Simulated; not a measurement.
{"material": "amorphous SiO₂/largely crystalline HfO₂ with an oxide layer of 50% Ga and 50% Mo", "family": "dipole layers between amorphous silica and largely crystalline hafnia", "design": {"dopant": "Ga", "codopant": "Mo", "share": 50}, "added_cations_1e14_per_cm2": {"Ga": 3.63, "Mo": 3.63}, "method": "Learned potentials made this structure. NEP89 quenched the two films, and PET-MAD relaxed them, and then, with every mass set to 25 u, melted the middle of the stack at 5000 K, held it at 3200 K for 4.5 ps, cooled it to 1400 K in 9 ps and then to 100 K, and relaxed it. r²SCAN at 500 eV (PAW, Γ point, dipole correction) then relaxed it for up to 12 steps, towards 0.12 eV/Å. Atoms tagged 0 stayed where the potentials put them, and those tagged 2 moved as one body. The undoped stacks' and crystalline oxides' values were calculated beforehand in the DFT code, with the same PAW files. A threshold shift is the vacuum step of a blank, which is the same stack with a layer of HfO₂, less this stack's.", "check_against_measurements": "This method missed its check: for six elements, differences between mean shifts were 0.32 V off, where 0.25 was allowed and predicting no change gives 0.44. That supports a large change's direction, and not its size. The other quantities are unchecked. No measured shift was compared for Ga. No measured shift was compared for Mo.", "limits": "There is no silicon channel, gate metal or fixed charge, and the layer was put at the interface by hand. The potentials have no explicit long-range electrostatics. PET-MAD's energies favour large dipoles more than r²SCAN's do, so it probably exaggerates differences between layers. The slab's free faces can set its gap. The melt's height is fixed by an assumed volume for each oxide, which the added thickness mostly repeats.", "note": "This is one small glass. Its step scatters from glass to glass by 0.6 to 1.2 V, depending on the layer, so only the mean of many is a prediction. A state's shares are as the DFT code divides it among the atoms, and another division would give other shares.", "zero_of_the_shifts": "The blank only adds HfO₂ to HfO₂, which should shift nothing, yet its vacuum step lies 0.26 ± 0.05 V from that of the stack with no layer, for an unknown cause. So the zero of these shifts is unsure by about that much, and those from the blank were mostly more negative than the measured ones.", "threshold_shift_of_all_cells_V": {"mean": -0.004, "standard_error": 0.075, "cells": 128, "mean_from_the_stack_with_no_layer": 0.261}, "r2SCAN": {"vacuum_step_hafnia_less_silica_eV": -1.413, "slab_gap_eV": 2.654, "highest_filled_state_shares": {"O": 0.95, "Si": 0.0, "Hf": 0.05, "Mo": 0.0, "Ga": 0.0}, "lowest_empty_state_shares": {"O": 0.38, "Si": 0.01, "Hf": 0.04, "Mo": 0.57, "Ga": 0.0}, "threshold_shift_V": -0.179, "largest_force_left_eV_per_angstrom": 0.113, "dopants": {"Ga": {"effective_coordination_number": 3.72, "oxygen_bond_angstrom": 1.83, "share_of_its_oxygens_on_Si": 0.46, "share_of_its_oxygens_on_Hf": 0.31}, "Mo": {"effective_coordination_number": 3.92, "oxygen_bond_angstrom": 1.783, "share_of_its_oxygens_on_Si": 0.17, "share_of_its_oxygens_on_Hf": 0.56}}, "Si_O_Si_bridges": 43, "oxygens_on_one_Si": 10, "O_O_bonds": 0}, "structure_from_the_learned_potentials": {"cell_angstrom": [10.5, 10.5, 30.0], "elements": "O O O Si O Si O Si O O O Si Si O Si O Si O O Si O O O Si Si O O O Si Si O Si O Si O Si O Si O Si O O Si O Si O O O O Si O O O O O O O O O O Si O Si O Si O O O O O Si O O O O O Hf O Hf Hf Hf Hf O O O O Hf O O Hf O O Hf O O Hf O O Hf O O O Hf O O O O Hf O Hf Hf O O O Hf O Hf O Hf O Hf O O Hf O O O O O O O O O O Hf Hf O Hf O Hf O O Hf O O O O O O Mo Ga O Mo O O Mo Ga O O Ga Mo O O Ga O O O O O O", "tags": "00010110010111000001011011011100011010101001101101001010110000110101000111112111221121212222221222112111212122122211121211122221211211212212211211111111111111111111111111", "positions_angstrom": [[5.747, 2.725, 7.801], [1.735, 3.892, 5.832], [0.318, 4.396, 7.979], [6.321, 2.97, 9.294], [6.294, 5.914, 7.661], [0.912, 0.68, 13.097], [1.54, 3.77, 10.197], [0.259, 4.372, 6.352], [9.318, 0.576, 5.571], [6.74, 5.757, 14.79], [5.131, 6.697, 5.565], [9.834, 9.66, 10.936], [0.601, 4.912, 9.492], [9.647, 0.635, 10.154], [8.843, 1.992, 6.231], [10.344, 5.91, 5.948], [7.461, 5.685, 8.763], [9.013, 8.357, 6.211], [1.593, 8.544, 7.935], [6.951, 8.143, 10.637], [6.5, 4.325, 5.61], [5.811, 8.941, 9.769], [7.15, 0.252, 12.437], [5.953, 2.95, 6.212], [1.625, 7.98, 9.46], [8.525, 5.136, 12.845], [3.918, 0.04, 8.798], [9.771, 4.983, 10.454], [9.535, 4.261, 11.924], [4.316, 8.963, 9.132], [9.634, 3.344, 5.741], [9.035, 6.769, 6.413], [1.346, 0.962, 8.603], [1.769, 3.417, 11.781], [3.258, 3.957, 12.143], [6.416, 5.857, 6.032], [0.529, 8.767, 10.364], [2.049, 9.017, 6.452], [6.948, 1.608, 9.839], [10.226, 0.905, 8.634], [7.144, 6.639, 10.059], [4.352, 7.884, 7.904], [3.193, 3.701, 6.56], [1.31, 6.389, 9.471], [7.204, 4.646, 13.68], [0.735, 9.336, 5.595], [3.1, 8.361, 10.062], [5.174, 3.485, 10.343], [9.304, 1.963, 7.8], [4.833, 3.525, 11.95], [8.743, 6.346, 7.985], [9.842, 10.011, 7.907], [8.936, 2.773, 11.842], [4.4, 3.028, 5.647], [8.424, 8.892, 10.722], [3.531, 5.275, 7.042], [0.877, 0.926, 17.154], [10.205, 10.283, 12.402], [7.236, 1.981, 5.896], [2.794, 10.474, 6.56], [9.833, 9.723, 6.307], [7.792, 6.409, 5.457], [6.397, 9.512, 13.115], [4.95, 2.071, 12.634], [3.943, 6.858, 6.668], [4.914, 9.943, 13.72], [7.516, 4.09, 9.08], [0.554, 4.184, 12.57], [2.828, 7.73, 5.854], [3.059, 2.506, 7.683], [2.815, 0.906, 7.912], [6.364, 8.202, 12.158], [0.571, 8.541, 18.455], [9.379, 8.18, 20.684], [0.6, 3.351, 18.852], [4.057, 7.873, 18.797], [0.465, 5.612, 24.112], [3.399, 2.539, 18.645], [9.13, 4.006, 18.843], [0.63, 9.322, 20.383], [2.216, 8.276, 23.008], [7.464, 5.612, 24.112], [9.442, 3.155, 16.775], [0.3, 1.525, 14.418], [7.465, 6.864, 22.529], [5.502, 2.706, 20.653], [9.214, 8.275, 23.01], [7.484, 4.639, 19.837], [7.462, 4.14, 22.725], [5.711, 3.025, 23.014], [0.463, 9.391, 22.725], [9.212, 4.464, 24.54], [7.465, 0.36, 24.118], [7.462, 1.614, 22.537], [9.318, 2.982, 20.789], [0.464, 0.359, 24.119], [5.718, 9.713, 24.54], [2.214, 4.462, 24.542], [2.42, 4.33, 18.244], [2.366, 2.784, 20.988], [7.467, 9.393, 22.721], [5.584, 7.993, 20.931], [6.832, 6.333, 20.598], [6.93, 4.426, 17.187], [5.709, 1.656, 24.491], [5.659, 2.243, 17.433], [2.212, 6.904, 24.48], [0.613, 2.01, 20.426], [5.714, 6.907, 24.482], [3.963, 5.612, 24.11], [7.401, 2.484, 16.381], [3.96, 4.139, 22.722], [9.212, 9.711, 24.543], [9.215, 1.654, 24.491], [5.61, 9.173, 19.146], [6.996, 7.328, 18.902], [7.689, 0.974, 20.258], [2.211, 1.652, 24.493], [8.902, 7.858, 18.708], [5.711, 4.466, 24.536], [3.905, 1.359, 20.377], [1.933, 6.138, 17.189], [5.742, 0.195, 20.564], [2.212, 3.022, 23.017], [0.464, 6.864, 22.527], [3.964, 6.865, 22.527], [2.216, 9.71, 24.538], [0.415, 7.841, 15.767], [9.216, 6.905, 24.484], [7.755, 2.327, 18.74], [2.183, 8.196, 20.944], [0.464, 1.612, 22.535], [2.388, 5.43, 19.799], [1.557, 1.813, 12.109], [9.212, 3.024, 23.016], [3.634, 6.83, 20.359], [3.961, 1.613, 22.535], [5.717, 8.276, 23.008], [4.719, 3.845, 15.136], [3.966, 0.359, 24.118], [3.968, 9.392, 22.724], [9.749, 0.403, 20.34], [5.816, 3.765, 18.932], [0.464, 4.139, 22.725], [1.906, 0.378, 20.277], [6.512, 0.991, 15.281], [6.022, 9.478, 17.009], [4.422, 4.781, 17.755], [9.468, 5.965, 18.609], [1.578, 7.848, 16.963], [5.091, 1.453, 14.28], [7.662, 9.826, 19.12], [5.367, 5.196, 16.002], [7.313, 9.074, 14.423], [3.694, 1.042, 15.531], [0.414, 2.205, 16.144], [3.323, 9.859, 14.747], [8.568, 0.668, 16.495], [1.978, 10.109, 13.605], [7.905, 1.431, 11.32], [7.5, 9.761, 16.105], [4.149, 0.097, 18.665], [5.956, 4.493, 12.621], [4.102, 1.321, 17.32], [5.154, 5.399, 20.286], [4.407, 6.566, 15.768], [2.887, 8.853, 16.219], [8.552, 8.491, 16.764], [1.713, 3.362, 16.29], [7.509, 3.312, 14.545]]}, "structure_after_r2SCAN": {"cell_angstrom": [10.5, 10.5, 30.0], "elements": "O O O Si O Si O Si O O O Si Si O Si O Si O O Si O O O Si Si O O O Si Si O Si O Si O Si O Si O Si O O Si O Si O O O O Si O O O O O O O O O O Si O Si O Si O O O O O Si O O O O O Hf O Hf Hf Hf Hf O O O O Hf O O Hf O O Hf O O Hf O O Hf O O O Hf O O O O Hf O Hf Hf O O O Hf O Hf O Hf O Hf O O Hf O O O O O O O O O O Hf Hf O Hf O Hf O O Hf O O O O O O Mo Ga O Mo O O Mo Ga O O Ga Mo O O Ga O O O O O O", "tags": "00010110010111000001011011011100011010101001101101001010110000110101000111112111221121212222221222112111212122122211121211122221211211212212211211111111111111111111111111", "positions_angstrom": [[5.747, 2.725, 7.801], [1.735, 3.892, 5.832], [0.318, 4.396, 7.979], [6.336, 2.968, 9.275], [6.294, 5.914, 7.661], [1.032, 0.636, 13.0], [1.629, 3.782, 10.159], [0.259, 4.372, 6.352], [9.318, 0.576, 5.571], [6.788, 5.72, 14.67], [5.131, 6.697, 5.565], [9.873, 9.629, 10.914], [0.684, 4.922, 9.465], [9.662, 0.622, 10.152], [8.843, 1.992, 6.231], [10.344, 5.91, 5.948], [7.461, 5.685, 8.763], [9.013, 8.357, 6.211], [1.593, 8.544, 7.935], [6.994, 8.144, 10.583], [6.5, 4.325, 5.61], [5.861, 8.947, 9.712], [7.304, 0.238, 12.317], [5.953, 2.95, 6.212], [1.68, 7.975, 9.452], [8.626, 5.202, 12.756], [3.918, 0.04, 8.798], [9.864, 5.022, 10.417], [9.637, 4.292, 11.872], [4.346, 8.972, 9.122], [9.634, 3.344, 5.741], [9.035, 6.769, 6.413], [1.346, 0.962, 8.603], [1.849, 3.4, 11.735], [3.337, 3.91, 12.141], [6.416, 5.857, 6.032], [0.569, 8.744, 10.342], [2.049, 9.017, 6.452], [6.98, 1.618, 9.809], [10.226, 0.905, 8.634], [7.15, 6.623, 10.054], [4.352, 7.884, 7.904], [3.193, 3.701, 6.56], [1.417, 6.378, 9.437], [7.317, 4.646, 13.551], [0.735, 9.336, 5.595], [3.143, 8.369, 10.064], [5.162, 3.494, 10.27], [9.304, 1.963, 7.8], [4.908, 3.5, 11.881], [8.743, 6.346, 7.985], [9.842, 10.011, 7.907], [9.026, 2.817, 11.755], [4.4, 3.028, 5.647], [8.482, 8.852, 10.65], [3.531, 5.275, 7.042], [1.046, 0.931, 17.097], [10.293, 10.25, 12.364], [7.236, 1.981, 5.896], [2.794, 10.474, 6.56], [9.833, 9.723, 6.307], [7.792, 6.409, 5.457], [6.532, 9.532, 13.017], [5.095, 2.033, 12.514], [3.943, 6.858, 6.668], [5.07, 9.935, 13.608], [7.516, 4.09, 9.08], [0.645, 4.175, 12.531], [2.828, 7.73, 5.854], [3.059, 2.506, 7.683], [2.815, 0.906, 7.912], [6.433, 8.199, 12.099], [0.802, 8.511, 18.202], [9.594, 8.14, 20.428], [0.801, 3.338, 18.642], [4.306, 7.816, 18.543], [0.691, 5.555, 23.869], [3.569, 2.497, 18.44], [9.341, 3.99, 18.636], [0.864, 9.265, 20.149], [2.442, 8.22, 22.764], [7.69, 5.556, 23.869], [9.619, 3.174, 16.596], [0.454, 1.469, 14.331], [7.692, 6.808, 22.286], [5.713, 2.678, 20.447], [9.44, 8.219, 22.767], [7.716, 4.606, 19.649], [7.689, 4.084, 22.481], [5.938, 2.968, 22.771], [0.69, 9.334, 22.482], [9.439, 4.408, 24.296], [7.692, 0.303, 23.875], [7.688, 1.557, 22.294], [9.531, 2.913, 20.564], [0.691, 0.302, 23.876], [5.945, 9.656, 24.297], [2.44, 4.406, 24.299], [2.584, 4.286, 18.063], [2.573, 2.737, 20.747], [7.693, 9.337, 22.478], [5.819, 7.958, 20.685], [7.097, 6.335, 20.336], [7.076, 4.388, 16.981], [5.935, 1.6, 24.248], [5.863, 2.162, 17.308], [2.439, 6.848, 24.237], [0.83, 1.947, 20.189], [5.94, 6.851, 24.239], [4.189, 5.556, 23.867], [7.58, 2.465, 16.201], [4.187, 4.082, 22.479], [9.438, 9.654, 24.3], [9.442, 1.598, 24.248], [5.84, 9.145, 18.899], [7.23, 7.32, 18.637], [7.927, 0.944, 20.019], [2.438, 1.596, 24.25], [9.134, 7.851, 18.441], [5.938, 4.41, 24.293], [4.116, 1.311, 20.16], [2.112, 6.075, 17.01], [5.988, 0.169, 20.313], [2.438, 2.965, 22.774], [0.69, 6.807, 22.284], [4.191, 6.808, 22.284], [2.443, 9.654, 24.294], [0.666, 7.768, 15.51], [9.443, 6.849, 24.241], [7.973, 2.326, 18.523], [2.417, 8.15, 20.698], [0.69, 1.556, 22.292], [2.628, 5.386, 19.602], [1.626, 1.791, 12.005], [9.438, 2.968, 22.773], [3.88, 6.798, 20.12], [4.187, 1.557, 22.292], [5.943, 8.22, 22.765], [4.975, 3.55, 14.98], [4.193, 0.303, 23.875], [4.195, 9.336, 22.481], [9.978, 0.351, 20.095], [6.044, 3.744, 18.751], [0.69, 4.082, 22.482], [2.132, 0.325, 20.07], [6.689, 0.977, 15.114], [6.24, 9.442, 16.796], [4.598, 4.719, 17.531], [9.664, 5.947, 18.377], [1.804, 7.788, 16.728], [5.232, 1.579, 14.222], [7.902, 9.816, 18.859], [5.416, 5.045, 15.794], [7.528, 9.071, 14.256], [3.831, 1.015, 15.391], [0.58, 2.17, 16.034], [3.498, 9.852, 14.566], [8.799, 0.703, 16.284], [2.127, 10.079, 13.456], [8.012, 1.464, 11.239], [7.729, 9.778, 15.918], [4.329, 0.032, 18.473], [6.064, 4.468, 12.502], [4.284, 1.282, 17.153], [5.415, 5.397, 20.01], [4.296, 6.235, 15.38], [3.127, 8.783, 16.011], [8.828, 8.519, 16.522], [1.892, 3.316, 16.087], [7.695, 3.31, 14.372]]}, "run_times": ["melt and quench of 2 cells with the learned potential PET-MAD, 64 runs (170 atoms): 2,516 to 6,238 s each on 4 vCPUs (AMD EPYC, Intel Xeon).", "r²SCAN relaxation, 128 runs (170 atoms): 104 to 777 s each on 16 vCPUs (AMD EPYC, Intel Xeon).", "HSE06 single point, 4 runs (170 atoms): 717 to 987 s each on 16 vCPUs (AMD EPYC, Intel Xeon)."]}